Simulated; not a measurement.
{"formula": "Ca2Pt6SiB", "space_group": "R-3m", "property": "electric field gradients and quadrupole couplings", "method": {"name": "r²SCAN", "program": "dft", "known_error": "These runs use's own PAW data, which differ from the ground state's."}, "notes": ["The gradients are for atoms at rest. Vzz is the tensor's principal value of largest size. A coupling is the size of eQVzz/h, for the isotope's tabulated quadrupole moment Q (Stone, IAEA, INDC(NDS)-0833, 2021).", "Spin–orbit coupling is left out, which can move the gradients at and beside Pt. In our tests it moved some heavy elements' by next to nothing, and Bi's in Bi₂Se₃ by over half.", "We haven't compared a gradient at Pt with measurement, so the known error doesn't cover it."], "caution": "Some of these results are doubtful; see the notes after them.", "values": {"sites": {"Ca": {"Vzz_1e21_V_per_m2": 0.95, "asymmetry": 0.0, "isotope": "43Ca", "quadrupole_coupling_size_MHz": 0.933, "highest_NQR_line_MHz": 0.2}, "Pt": {"Vzz_1e21_V_per_m2": -22.4, "asymmetry": 0.0, "Vzz_axis": "at 16° to its shortest bond (to B)"}, "Si": {"Vzz_1e21_V_per_m2": -5.55, "asymmetry": 0.0}, "B": {"Vzz_1e21_V_per_m2": -0.1, "asymmetry": 0.0, "isotope": "11B", "quadrupole_coupling_size_MHz": 0.096, "highest_NQR_line_MHz": 0.048}}}, "structure": {"cell": {"a": 5.69, "c": 18.435}, "sites": [["Ca", "6c", 0, 0, 0.2881], ["Pt", "18h", 0.1579, 0.8421, 0.1025], ["Si", "3a", 0, 0, 0], ["B", "3b", 0, 0, 0.5]], "relaxed_in": "r²SCAN", "starting_structure": "a calculated one from the Alexandria database"}, "ground_state": {"method": "r²SCAN", "program": "dft", "energy_above_hull_meV_per_atom": 45, "magnetic_order": "none"}, "notes_on_the_results": {"notes": ["Among the atoms of Pt, Vzz lies along 3 different directions.", "By Löwdin's projections in the DFT code, Pt's d orbitals hold 9.00 electrons, and dxy + dx²−y² − (dxz + dyz)/2 − dz² is +0.28, with z along the axis of Vzz. These counts move charge from anions to cations, so they compare only between sites with like neighbours, and to about 0.03 electron. A positive imbalance makes Vzz more positive, but uneven p orbitals, which aren't counted, often outweigh it.", "The gradient at Pt is what is left of large parts that cancel.", "At Ca, Si and B, a coarser mesh of k-points may change the gradient by up to a quarter, or by 0.04 × 10²¹ V/m² where it is small."]}, "run_times": {"this_property": ["r²SCAN single point with electric field gradients (10 atoms, 2,560 k-points): 68 s on 4 vCPUs (Intel Xeon).", "r²SCAN single point with electric field gradients on a coarser k-mesh as a check (10 atoms, 11×11×11 k-mesh): 88 s on 4 vCPUs (Intel Xeon).", "r²SCAN single point (10 atoms, 675 k-points): 27 s on 4 vCPUs (AMD EPYC).", "Together these used 12 vCPU-minutes."]}}